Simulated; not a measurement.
{"formula": "SrLu2O4", "space_group": "Cmcm", "property": "relaxed structure and formation energy", "method": {"name": "r²SCAN", "program": "dft", "known_error": "On oxides and halides in our tests, it missed measured formation enthalpies by 0.07 eV per atom and volumes by 1% on average. Its competing phases and elements may have used any of our builds. Put on one zero, their energies agreed within 0.13 meV per atom in nine of ten, but about one magnetic run in fifty ended in another state."}, "notes": ["A learned potential took the relaxation's first steps, and DFT finished it. No distortion of lower symmetry was looked for, except any that an order of spins or orbitals brings, so the crystal may be unstable against one.", "The hull is built from a list of measured and predicted phases of these elements, in the same method. Most of those were relaxed by a learned potential and then loosely by DFT, which in a few left the potential's cell as it was.", "A label such as O1 counts that element's sites, in the structure's order.", "The formation energy is relative to fcc Sr (ferromagnetic in r²SCAN, unlike the real metal; the moments lower that metal by about 8 meV per Sr atom), hcp Lu (ferromagnetic in r²SCAN, unlike the real metal; the moments lower that metal by about 25 meV per Lu atom) and O₂ molecules.", "The relaxed crystal is itself among the listed phases, one from the Materials Project.", "The gap in r²SCAN is typically 20 to 30% too narrow, by our tests."], "values": {"formation_energy_eV_per_atom": -3.601, "energy_above_hull_meV_per_atom": 33, "cohesive_energy_eV_per_atom": 6.72, "band_gap_eV": 3.45, "gap_is_direct": false, "least_direct_gap_eV": 3.57, "density_g_per_cm3": 8.45, "volume_Å3_per_atom": 14.08, "magnetic_order": "none", "dimensions_of_bonding": 3, "is_polar": false, "nearest_neighbours_Å": {"Lu–O": 2.15, "Sr–O": 2.43}, "neighbours": {"Sr": "8 O (2 at 2.43, 4 at 2.64 and 2 at 3.01 Å)", "Lu": "6 O at 2.15 to 2.34 Å [LuO₆ octahedron, angles 81 to 96°]", "O1": "4 Lu at 2.34 Å and 2 Sr at 3.01 Å", "O2": "2 Lu at 2.15 Å (131° apart) and 2 Sr at 2.43 Å", "O3": "3 Lu (2 at 2.21 and 1 at 2.27 Å) and 2 Sr at 2.64 Å"}, "shortest_distances_of_other_pairs_Å": {"Sr–Sr": 3.3, "Lu–Lu": 3.3, "Sr–Lu": 3.39}, "lowest_mixture_of_other_formulas": [{"formula": "Lu2O3", "space_group": "Ia-3", "share_of_atoms": 0.714, "formation_energy_eV_per_atom": -3.86, "structure_is_from": "the Materials Project"}, {"formula": "SrO", "space_group": "Fm-3m", "share_of_atoms": 0.286, "formation_energy_eV_per_atom": -2.976, "structure_is_from": "the Materials Project"}], "energy_above_that_mixture_meV_per_atom": 7}, "structure": {"cell": {"a": 3.295, "b": 10.907, "c": 10.968}, "sites": [["Sr", "4c", 0, 0.113, 0.25], ["Lu", "8f", 0, 0.3667, 0.0721], ["O", "4a", 0, 0, 0], ["O", "4c", 0, 0.4487, 0.25], ["O", "8f", 0, 0.2639, 0.6077]], "relaxed_in": "r²SCAN", "before_relaxation": {"source": "a calculated one from the Materials Project", "space_group": "Cmcm", "cell": {"a": 3.313, "b": 10.947, "c": 11.025}, "sites": [["Sr", "4c", 0, 0.1107, 0.25], ["Lu", "8f", 0, 0.366, 0.0717], ["O", "4a", 0, 0, 0], ["O", "4c", 0, 0.4461, 0.25], ["O", "8f", 0, 0.2638, 0.6068]]}}, "notes_on_the_results": {"notes": ["Through its 8 O, Sr shares faces with 2 Sr, edges with 10 Lu, and corners with 2 Sr and 4 Lu. Through its 6 O, Lu shares edges with 5 Sr and 5 Lu, and corners with 2 Sr and 3 Lu (Lu–O–Lu 131 to 180°).", "The crystal lies 33 meV per atom above another structure of this formula, one from the Materials Project in space group Pnma. That structure has a formation energy of −3.634 eV per atom and 13.9 Å³ per atom, and is listed with 28 atoms in its primitive cell. On its own mesh of k-points, that structure's gap is 4.1 eV in r²SCAN.", "No moments survive from a start with parallel spins.", "The band gap is indirect, from Γ to the zone-boundary point k = (0, 1, 0). The least direct gap lies at the zone-boundary point k = (0, 1, 0). Here k is in the reciprocal axes of the conventional cell."]}, "run_times": {"relaxation_and_ground_state": ["The learned potential PET-MAD, first guess at the structure, which DFT may not use (14 atoms): 11 s on 4 vCPUs (AMD EPYC).", "r²SCAN single point, 2 runs (14 atoms): 19 s (81 k-points, spin-polarised) and 39 s (192 k-points) on 4 vCPUs.", "r²SCAN relaxation (14 atoms, 81 k-points, 5 steps): 25 s on 4 vCPUs (Intel Xeon Platinum 8175M).", "r²SCAN single point with band energies (14 atoms, 81 k-points, bands at 84 k-points): 6 s on 16 vCPUs (AMD EPYC).", "r²SCAN single point with band energies (14 atoms, 81 k-points, bands at 8 k-points): 11 s on 4 vCPUs (Intel Xeon 6975P-C).", "Together these used 8.6 vCPU-minutes."]}}